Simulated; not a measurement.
{"formula": "NiTi4O4(PO4)4", "space_group": "P2_1/c", "property": "orbital make-up of the electronic states", "method": {"name": "r²SCAN+U (U = 2.4 eV on Ni and 1.4 eV on Ti), with Löwdin's projections of the states", "program": "our DFT code", "known_error": "In our tests on eleven compounds of Cr to Ni, VASP's U, which acts on other orbitals than our DFT code's, gave the d states 1 to 9 points more of the valence edge, in one made the lowest empty state another band's, and moved the d states' centre up by up to 0.4 eV and the anion's p down by up to 0.6 in the five where those were compared, while another choice of orbitals often changes a share by 10 to 60% of itself."}, "notes": ["Our DFT code projects the states on free atoms' orbitals, made orthogonal by Löwdin's method, and our own script averages over energy, so counts and shares are approximate.", "A shell's centre is the mean energy of the middle 80% of its filled states, over all its element's atoms, and its marks are the means around their 10% and 90% points. Its count includes its share of the bonds, so a formally empty shell has one too.", "What a shell has below the lowest energy that is counted, as in the 2s bands of N, O and F, is left out, so its count can be short.", "Energies are from the valence-band top, and states are counted down to −12 eV. A shell may have gaps between its marks, so its centre is a mean and needn't be a level. Weight in a distant band can pull a mark far out, and the centre too.", "The U lowers the filled states of the shell that it acts on and raises the empty ones, so these figures depend on its size.", "The shares of the highest filled and the lowest empty state are means over any states that are degenerate with them. Those within 0.3 eV can differ, since a flatter band nearby can outweigh that state.", "The rest of the states lies in shells that aren't named, such as most elements' outer s, or in no orbital, as between the atoms. Most metals' empty p shells aren't projected on, so their neighbours' counts and shares take in part of that weight.", "The remaining notes are on the crystal's structure and ground state.", "In our tests on oxides, the gap in r²SCAN with a U missed measured ones by 0.5 eV on average, and was about as often too wide as too narrow.", "r²SCAN+U can choose the wrong magnetic order, or give one to a crystal that really has none."], "caution": "The crystal's structure or ground state is in some doubt; see the notes after the results.", "values": {"filled_shells": {"Ni 3d": {"electrons_per_atom": 8.1, "centre_eV": -2.55, "lower_mark_eV": -5.3, "upper_mark_eV": -0.7}, "Ti 3d": {"electrons_per_atom": 1.9, "centre_eV": -3.48, "lower_mark_eV": -6.5, "upper_mark_eV": -1.3}, "P 3p": {"electrons_per_atom": 1.0, "centre_eV": -5.27, "lower_mark_eV": -6.3, "upper_mark_eV": -2.5}, "O 2p": {"electrons_per_atom": 4.9, "centre_eV": -2.85, "lower_mark_eV": -6.2, "upper_mark_eV": -0.6}}, "shares_within_0.3_eV_of_the_valence_band_top_percent": {"O 2p": 89, "Ni 3d": 8, "Ti 3d": 1, "the rest": 1}, "shares_within_0.3_eV_of_the_conduction_band_bottom_percent": {"O 2p": 91, "Ti 3d": 5, "Ni 3d": 2, "the rest": 2}, "shares_of_the_highest_filled_state_percent": {"O 2p": 87, "Ni 3d": 11, "Ti 3d": 1, "the rest": 2}, "shares_of_the_lowest_empty_state_percent": {"O 2p": 93, "Ti 3d": 4, "the rest": 3}, "other_spins_edge_below_the_valence_band_top_eV": 0.11, "other_spins_edge_above_the_conduction_band_bottom_eV": 2.35, "top_and_bottom_have_opposite_spins": true}, "structure": {"cell": {"a": 7.474, "b": 7.312, "c": 14.719, "beta": 120.1}, "sites": [["Ni", "2a", 0, 0, 0], ["Ti", "4e", 0.2633, 0.2411, 0.3772], ["Ti", "4e", 0.2856, 0.7179, 0.1325], ["P", "4e", 0.0005, 0.128, 0.6274], ["P", "4e", 0.4908, 0.1166, 0.1209], ["O", "4e", 0.007, 0.1633, 0.8944], ["O", "4e", 0.086, 0.246, 0.7257], ["O", "4e", 0.0927, 0.7457, 0.4698], ["O", "4e", 0.1667, 0.4999, 0.88], ["O", "4e", 0.1747, 0.016, 0.6268], ["O", "4e", 0.3153, -0.0061, 0.116], ["O", "4e", 0.3405, 0.4981, 0.3781], ["O", "4e", 0.394, 0.2525, 0.5281], ["O", "4e", 0.4145, 0.7346, 0.2793], ["O", "4e", 0.505, 0.6632, 0.1228]], "relaxed_in": "r²SCAN+U (U = 2.4 eV on Ni and 1.4 eV on Ti)", "starting_structure": "a calculated one from the Alexandria database"}, "ground_state": {"method": "r²SCAN+U", "program": "our DFT code", "energy_above_hull_meV_per_atom": 68, "magnetic_order": "ferromagnetic", "kind_of_order_is_decided_in_this_method": false}, "notes_on_the_results": {"notes": ["The remaining notes are on the crystal's structure and ground state.", "The magnetic order is undecided, since the lowest states are too close to rank with confidence. The spins lie 7.3 Å or more apart and hardly couple, so they would be paramagnetic at all but the lowest temperatures."]}, "run_times": {"this_property": ["Our DFT code, r²SCAN+U single point with density of states (58 atoms, 48 k-points, 320-point k-mesh for the density of states, spin-polarised): 15 min on 16 vCPUs (Intel Xeon)."]}}